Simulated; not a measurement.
{"formula": "Nd(HCO2)3", "space_group": "R3m", "property": "lattice thermal conductivity", "of": {"temperature_K": 600}, "method": {"name": "the phonons' Boltzmann equation with three-phonon, four-phonon and isotope scattering, and wave-like tunnelling between branches, on forces from r²SCAN", "program": "Our DFT code, phono3py 4.13 and FourPhonon 1.3, with our own scripts for the force constants", "known_error": "In our tests near 300 K, some in PBEsol, crystals that were too anharmonic for this method or had imaginary modes came out at 0.3 to 4 times the measured value."}, "notes": ["An element's sites are numbered in the order in which the structure lists them.", "Wavevectors q are in the reciprocal axes of the conventional cell. After ≡ comes the shortest equivalent one.", "Our tests of these vibrations against measurement had no crystal with a partly filled 4f shell in the core.", "The remaining notes are on the crystal's structure and ground state.", "Nd is calculated as trivalent, with its 4f electrons held in the core, so their moment and levels are left out. Its PAW file is pslibrary's, regenerated with an added f projector that was set by agreement with VASP.", "The gap in r²SCAN is usually too narrow, but the 4f levels that are left out, above all Pr's and Tb's, can really lie inside a wide gap, and make the real one narrower still."], "caution": "Some of these results are doubtful; see the notes after them.", "values": {"conductivity_W_per_m_K": null}, "structure": {"cell": {"a": 10.588, "c": 4.082}, "sites": [["Nd", "3a", 0, 0, 0], ["H", "9b", 0.1613, 0.8387, 0.4634], ["C", "9b", 0.1802, 0.8198, 0.2082], ["O", "9b", 0.1339, 0.8661, 0.983], ["O", "9b", 0.2485, 0.7515, 0.1628]], "relaxed_in": "r²SCAN", "starting_structure": "a measured one from the Crystallography Open Database"}, "ground_state": {"method": "r²SCAN", "program": "our DFT code", "energy_above_hull_meV_per_atom": 122, "magnetic_order_without_4f_moments": "none"}, "notes_on_the_results": {"notes": ["The conductivity isn't settled, since the calculation gives its phonons a mean width of 65.9% of their frequencies, counting none as over 100%, which is too wide for the method, whose limit is 8%. That width may be the method's error, since the crystal has stiff bonds, with phonons up to 3039 cm⁻¹, and where such bonds swing, as in a molecular ion, this method can overstate four-phonon scattering. Without four-phonon scattering, whose calculated rates are unsure once they are so high, the mean width would be 3.3%. The fitted force constants give no imaginary phonon.", "The solution itself came to 1.52 W/(m K), as a mean over directions. That and the figures below may be far off, and count as no values. In our tests, crystals that were too anharmonic mostly came out at 0.4 to 0.9 times their measured conductivities, but CuI at 4 times. The force constants were fitted to the forces in 108 randomly displaced supercells, with Born charges found by perturbation theory in our DFT code with r²SCAN.", "By direction, the solution came to 1.11 W/(m K) in the plane of a and b, and 2.33 along c.", "The heat capacity is 2.94 MJ/(m³ K). In displacements as large as classical thermal motion's, the cubic forces are 20% of the harmonic ones. The strongest bonds set that figure, which says little of a loosely held atom. Over all the modes, most of which carry little heat, the phonons' widths are on average 65.9% of their frequencies, and would be 3.3% without four-phonon scattering. Four-phonon collisions make 59% of the scattering of those that carry the heat.", "Half of the heat is carried by phonons below 44 cm⁻¹, and nine tenths below 94, in a spectrum that reaches 3039 and whose widest gap runs from 1692 to 3037. Half is carried by free paths of over 6.9 nm, in modes that hold 0.26% of the heat capacity. Half is carried by phonons that are faster than 3.1 km/s, and half by those that live longer than 1.9 ps. These medians follow whichever modes still carry the heat, so more scattering can raise them. Those figures are of the mean over directions. In the worst one, half of the heat is carried by modes that hold 0.10% of the heat capacity, and the carriers' velocities have a median component that way of 2.5 km/s, and their lifetimes a median of 2.2 ps. In the best, those are 0.18%, 2.6 km/s and 1.3 ps.", "By frequency, 35% of the heat is carried below 40 cm⁻¹, and from there, in steps of 20 cm⁻¹, the shares are 35, 16, 5, 2, 2 and 0%, with 5% above 160. By branch, counted from the lowest at each wavevector, the first 6 carry 31, 35, 26, 3, 0 and 0%, and the other 33 together 5%.", "These are the 8 modes with the largest shares of the heat on this mesh of 825 wavevectors, each with its number of equivalent wavevectors, its frequency, speed and lifetime, and their joint share: branch 3 at q = (1/5, 0, 0), ×6, 44 cm⁻¹, 5.7 km/s, 2.4 ps, 9.2%; branch 2 at q = (1/5, 0, 0), ×6, 22 cm⁻¹, 3.1 km/s, 7.6 ps, 8.8%; branch 1 at q = (1/5, 0, 0), ×6, 21 cm⁻¹, 3.2 km/s, 5.1 ps, 6.1%; branch 3 at q = (0, 0, 1/11), ×2, 45 cm⁻¹, 5.8 km/s, 3.1 ps, 4.9%; branch 3 at q = (0, 1/5, 1/11), ×6, 62 cm⁻¹, 5.5 km/s, 1.3 ps, 4.2%; branch 1 at q = (1/5, 0, 1/11), ×6, 34 cm⁻¹, 3.3 km/s, 3.1 ps, 3.7%; branch 2 at q = (1/5, 0, 1/11), ×6, 36 cm⁻¹, 3.4 km/s, 2.6 ps, 3.2%; branch 2 at q = (0, 1/5, 1/11), ×6, 35 cm⁻¹, 3.3 km/s, 2.6 ps, 3.1%. The modes nearest Γ also stand for the longer waves that the mesh misses, so their shares, and those of the lowest frequencies, depend on the mesh. The four-phonon rates are sampled at random, so the lifetime and share of a mode that is scattered mostly that way can be far off.", "It would be 67% higher without four-phonon scattering, the same with one isotope of each element, and the same by relaxation times. Tunnelling between modes gives 78% of it, or 1.2 W/(m K), which is left out of the shares of the heat above. Our own correction for the longest sound waves, which phono3py's mesh samples poorly, gives 5% of the conductivity. In grains of 100 nm, whose walls scatter every phonon, it is 1.49 W/(m K), or 98% as much. That includes 1.2 W/(m K) of tunnelling, which was calculated again with the walls' scattering added to the modes' widths. Of the heat in those grains, tunnelling aside, half is carried below 45 cm⁻¹ and nine tenths below 101, and the lowest three branches carry 91%. With tunnelling, the conductivity within such a grain is 1.08 W/(m K) along a, 1.08 along b and 2.29 along c. Tunnelling isn't calculated again for the mean values without four-phonon scattering and with one isotope of each element, but is held at 1.2 W/(m K).", "By the fitted force constants, the lowest optical mode at Γ is 129 cm⁻¹, moving the atoms mostly perpendicular to c, with 89% of its kinetic energy on O (73% on O1 and 16% on O2); and the lowest mode of the waves that double the cell, at q = (0, 1/2, 1) ≡ (1/2, 1/2, 0), is 62 cm⁻¹, with 70% of its kinetic energy on Nd and 24% on O (13% on O2 and 11% on O1). A mode can be low because its atoms are heavy, so these shares needn't show which atom is held most loosely.", "At 600 K its phonons are strongly damped. Heat then also shifts their frequencies, which is left out, and can change the value by a third or more. The widths and the four-phonon share may be too high, and the conductivity too low, since the crystal has stiff bonds, with phonons up to 3039 cm⁻¹, and where such bonds swing, as in a molecular ion, this method can overstate four-phonon scattering. The 4f levels of Nd, which scatter phonons and hold heat in a real crystal, are left out. Hydrogen's zero-point motion is large, and its effect on the force constants is left out. In our test, r²SCAN gave LiH 1.5 times its measured conductivity, and NaH 3 times a pressed pellet's.", "A separate calculation of its harmonic spectrum, by frozen waves, found no imaginary mode at its own wavevectors."]}, "run_times": {"this_property": ["Drawing of randomly displaced supercells: 3 s on 4 vCPUs (AMD EPYC).", "Our DFT code, r²SCAN single point, 78 runs: from 9 s (39 atoms, 2×2×2 k-mesh) to 24 s (65 atoms, 6 k-points) on 4 vCPUs (AMD EPYC), summing to 19 min.", "Our DFT code, r²SCAN single point, 34 runs (65 atoms): from 8 s to 12 s (both of those: 2×2×2 k-mesh) on 16 vCPUs (AMD EPYC), summing to 5.4 min.", "Our DFT code, r²SCAN DFPT permittivity and Born charges with their ground state (13 atoms, 112 k-points): 29 s on 16 vCPUs (AMD EPYC).", "phono3py and FourPhonon, phonon Boltzmann transport with three-phonon scattering and randomly sampled four-phonon processes, after a fit of force constants to given forces (13 atoms, 825 three-phonon q-points): 3.0 min on 16 vCPUs (AMD EPYC).", "Together these used 3.7 vCPU-hours."]}}